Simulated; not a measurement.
{"formula": "Ca2Bi10O17", "space_group": "P1", "property": "band gap", "method": {"name": "HSE06, without phonons or spin–orbit coupling, but for the values that name the coupling", "program": "dft", "known_error": "In our tests on 56 compounds of Tl, Pb or Bi, HSE06 without spin–orbit coupling missed the measured gap by 0.5 eV on average, and was usually too wide."}, "notes": ["HSE06's band edges were sought on its k-mesh, at points where the ground state's bands lie at or near their edges, and where its own levels pointed to a narrower gap. So a place that symmetry doesn't fix is usually taken from those bands, and is only rough.", "The change that spin–orbit coupling makes to the gap is from HSE06 made self-consistent with it.", "HSE06's band edges weren't searched for again with the coupling, so its gap with that may really be narrower.", "In our tests on 16 gaps under 4 eV, HSE06 with the coupling was 0.2 eV narrower than measured on average, and it can be 1 eV narrower in an ionic crystal.", "Coordinates of k are in the reciprocal axes of the conventional cell."], "caution": "The crystal's structure or ground state is in some doubt; see the notes after the results.", "values": {"band_gap_eV": 3.47, "gap_type": "indirect", "valence_top_at": "near k = (0.07, −0.16, 0.38)", "conduction_bottom_at": "zone-boundary point k = (0.5, 0, −0.5)", "least_direct_gap_eV": 3.51, "least_direct_gap_at": "zone-boundary point k = (0.5, 0, 0)", "band_gap_with_spin_orbit_eV": 3.26, "gap_type_with_spin_orbit": "indirect, but nearly direct", "least_direct_gap_with_spin_orbit_eV": 3.29}, "structure": {"cell": {"a": 7.365, "b": 7.161, "c": 9.818, "alpha": 94.36, "beta": 103.15, "gamma": 104.34}, "sites": [["Ca", "1a", 0, 0, 0], ["Ca", "1a", 0.6227, 0.5106, 0.9799], ["Bi", "1a", 0.2355, 0.1349, 0.6963], ["Bi", "1a", 0.2123, 0.6278, 0.6357], ["Bi", "1a", 0.3117, 0.895, 0.3042], ["Bi", "1a", 0.4164, 0.4034, 0.3036], ["Bi", "1a", 0.5182, 1.0058, 1.0177], ["Bi", "1a", 0.6837, 0.1564, 0.6322], ["Bi", "1a", 0.7681, 0.6712, 0.6896], ["Bi", "1a", 0.8203, 0.8345, 0.3311], ["Bi", "1a", 0.9201, 0.3176, 0.2816], ["Bi", "1a", 1.1359, 0.518, 0.9833], ["O", "1a", 0.0316, 0.8154, 0.6373], ["O", "1a", 0.1451, 0.1606, 0.2268], ["O", "1a", 0.1579, 0.5546, 0.2726], ["O", "1a", 0.2424, 0.8179, 0.0822], ["O", "1a", 0.409, 0.4861, 0.1106], ["O", "1a", 0.2692, 0.1425, 0.9085], ["O", "1a", 0.3324, 0.6226, 0.8504], ["O", "1a", 0.3972, 0.9358, 0.6552], ["O", "1a", 0.5492, 0.3247, 0.7452], ["O", "1a", 0.5547, 0.7815, 0.3839], ["O", "1a", 0.5287, 0.1204, 0.2334], ["O", "1a", 0.7673, 0.5376, 0.3114], ["O", "1a", 0.7396, 0.8422, 0.1142], ["O", "1a", 0.7878, 0.2764, 0.0649], ["O", "1a", 0.8258, 0.0154, 0.7759], ["O", "1a", 0.8816, 0.6788, 0.9007], ["O", "1a", 0.9264, 0.4404, 0.6709]], "relaxed_in": "r²SCAN+rVV10", "starting_structure": "a calculated one from the Alexandria database"}, "ground_state": {"method": "r²SCAN+rVV10", "program": "dft", "energy_above_hull_meV_per_atom": 38, "band_gap_eV": 2.82, "band_gap_with_spin_orbit_eV": 2.61, "magnetic_order": "none"}, "notes_on_the_results": {"notes": ["The remaining notes are on the crystal's structure and ground state.", "The crystal's relaxation moved far from the starting structure.", "The ground state's band edges weren't searched for again with spin–orbit coupling, so its gap with that may be too wide."]}, "run_times": {"this_property": ["HSE06 single point with band energies (29 atoms, 24 k-points, bands at 8 k-points): 56 s on 32 vCPUs (AMD EPYC).", "HSE06 single point with band energies (29 atoms, 12 k-points, bands at 5 k-points): 2.0 min on 16 vCPUs (Intel Xeon).", "HSE06+SOC single point with band energies (29 atoms, 12 k-points, bands at 5 k-points): 18 min on 8 vCPUs (AMD EPYC).", "Together these used 3.4 vCPU-hours."]}}